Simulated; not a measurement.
{"formula": "V(C4O4)(OH)·3H2O", "space_group": "P-1", "property": "relaxed structure and formation energy", "method": {"name": "r²SCAN+U+rVV10 (U = 1 eV on V)", "program": "dft", "known_error": "On molecular and organic crystals with hydrogen in our tests, none with a Hubbard U, it put 14 formation energies 0.1 eV per atom below their measured enthalpies, and made volumes 5% too small, on average. Its competing phases and elements may have used any of our builds. Put on one zero, their energies agreed within 0.13 meV per atom in nine of ten, but about one magnetic run in fifty ended in another state."}, "notes": ["The hull is built from a list of measured and predicted phases of these elements, in the same method. Most of those were relaxed by a learned potential and then loosely by DFT, which in a few left the potential's cell as it was.", "The energies of the metals with a U, and of O₂, F₂ and Cl₂, each have a shift that is fitted to measured formation enthalpies.", "The formation energy leaves out zero-point energy, which matters with so much hydrogen.", "A label such as H1 counts that element's sites, in the structure's order.", "The formation energy is relative to V's fitted energy, H₂ molecules, graphite and O₂'s fitted energy.", "Our list of phases has no other structure of this formula, so none was compared.", "In our tests on oxides, the gap in r²SCAN with a U missed measured ones by 0.5 eV on average, and was about as often too wide as too narrow.", "r²SCAN+U+rVV10 can choose the wrong magnetic order, or give one to a crystal that really has none."], "caution": "Some of these results are doubtful; see the notes after them.", "structure": {"cell": {"a": 7.335, "b": 7.265, "c": 8.183, "alpha": 105.64, "beta": 96.77, "gamma": 112.16}, "sites": [["V", "2i", 0.1948, 0.1942, 0.1061], ["H", "2i", 0.0829, 0.8393, 0.1504], ["H", "2i", 0.1104, 0.4852, 0.78], ["H", "2i", 0.1665, 0.7127, 0.915], ["H", "2i", 0.2867, 0.5538, 0.0495], ["H", "2i", 0.3634, 0.6142, 0.2607], ["H", "2i", 0.4145, 0.7067, 0.7853], ["H", "2i", 0.4724, 0.2268, 0.3685], ["C", "2i", 0.0705, 0.878, 0.644], ["C", "2i", 0.1453, 0.8781, 0.4851], ["C", "2i", 0.2538, 0.0674, 0.7466], ["C", "2i", 0.3272, 0.0743, 0.5896], ["O", "2i", 0.0767, 0.8813, 0.0453], ["O", "2i", 0.0767, 0.7653, 0.3282], ["O", "2i", 0.0935, 0.2346, 0.3291], ["O", "2i", 0.2237, 0.6148, 0.8633], ["O", "2i", 0.2743, 0.5001, 0.1482], ["O", "2i", 0.3254, 0.1894, 0.9032], ["O", "2i", 0.4546, 0.2366, 0.2492], ["O", "2i", 0.4782, 0.204, 0.5612]], "relaxed_in": "r²SCAN+U+rVV10 (U = 1 eV on V)", "before_relaxation": {"source": "a measured one from the Crystallography Open Database", "space_group": "P-1", "cell": {"a": 7.511, "b": 7.56, "c": 8.218, "alpha": 106.9, "beta": 94.51, "gamma": 113.98}, "sites": [["V", "2i", 0.1918, 0.1937, 0.105], ["H", "2i", 0.0808, 0.854, 0.1417], ["H", "2i", 0.1303, 0.5057, 0.8042], ["H", "2i", 0.1783, 0.7014, 0.9024], ["H", "2i", 0.2874, 0.5477, 0.074], ["H", "2i", 0.3469, 0.5896, 0.2422], ["H", "2i", 0.4502, 0.7079, 0.7843], ["H", "2i", 0.4618, 0.2409, 0.349], ["C", "2i", 0.0728, 0.8821, 0.6438], ["C", "2i", 0.1457, 0.8827, 0.484], ["C", "2i", 0.2526, 0.0688, 0.7452], ["C", "2i", 0.3264, 0.0767, 0.588], ["O", "2i", 0.0742, 0.889, 0.0443], ["O", "2i", 0.0787, 0.7717, 0.3275], ["O", "2i", 0.0896, 0.2318, 0.3265], ["O", "2i", 0.2215, 0.6134, 0.8647], ["O", "2i", 0.2746, 0.4941, 0.15], ["O", "2i", 0.3234, 0.1892, 0.9029], ["O", "2i", 0.4484, 0.2478, 0.248], ["O", "2i", 0.4763, 0.2034, 0.5572]]}}, "values": {"formation_energy_eV_per_atom": -1.082, "energy_above_hull_meV_per_atom": 134, "band_gap_eV": 1.68, "gap_is_direct": true, "least_direct_gap_eV": 1.68, "density_g_per_cm3": 2.06, "volume_Å3_per_atom": 9.42, "magnetic_order": "ferromagnetic", "kind_of_order_is_decided_in_this_method": false, "net_moment_μB_per_formula_unit": 2.0, "dimensions_of_bonding": 0, "is_polar": false, "nearest_neighbours_Å": {"H–O": 0.98, "C–O": 1.24, "V–O": 1.98}, "neighbours": {"V": "6 O at 1.98 to 2.04 Å [VO₆ octahedron, angles 81 to 95°]", "H1, H2, H5, H6 and H7": "1 O at 0.99 to 1.00 Å, facing 1 O at 1.60 to 1.71 Å (O–H···O 167 to 176°)", "H3 and H4": "1 O at 0.98 to 0.99 Å, facing 1 O at 1.76 to 1.77 Å (O–H···O 162 to 169°)", "C1, C2, C3 and C4": "1 O at 1.24 to 1.26 Å and 2 C at 1.46 to 1.48 Å", "O1": "1 H at 0.99 Å and 2 V at 1.99 and 2.01 Å (V–O–V 99°)", "O2 and O8": "1 C at 1.24 to 1.25 Å", "O3 and O6": "1 C at 1.26 Å and 1 V at 2.01 to 2.04 Å (C–O–V 129°)", "O4": "2 H at 0.98 and 0.99 Å (107° apart)", "O5 and O7": "2 H at 0.99 to 1.00 Å (111 to 113° apart) and 1 V at 1.98 to 1.99 Å"}, "shortest_distances_of_other_pairs_Å": {"V–V": 3.04}, "lowest_mixture_of_other_formulas": [{"formula": "V(OH)3", "space_group": "R-3", "share_of_atoms": 0.35, "formation_energy_eV_per_atom": -1.631, "structure_is_by_analogy": true}, {"formula": "H2O", "space_group": "R-3", "share_of_atoms": 0.3, "formation_energy_eV_per_atom": -1.085, "structure_is_from": "the Materials Project"}, {"formula": "CO2", "space_group": "Pa-3", "share_of_atoms": 0.225, "formation_energy_eV_per_atom": -1.419, "structure_is_from": "the Materials Project"}, {"formula": "C", "share_of_atoms": 0.125}], "energy_above_that_mixture_meV_per_atom": 134}, "measured": ["Measured at an unlisted temperature: a = 7.511 Å, b = 7.560 Å, c = 8.218 Å, α = 106.90°, β = 94.51° and γ = 113.98° (Brouca-Cabarrecq et al., Journal of Solid State Chemistry 177, 2575, 2004; COD 1532749). The relaxed volume is 5.2% smaller. In the measured cell, the relaxed fractional coordinates put every atom but H within 0.12 Å of its measured place, and every H within 0.27 Å. A measured place of H is often rough, above all where it was found with X-rays, which hardly see H and put it too near the atom that it is bonded to.", "Measured: volume 9.94 Å³/atom (diffraction)."], "notes_on_the_results": {"notes": ["DFT reaches this structure both by itself and after a learned potential has taken the relaxation's first steps. No distortion of lower symmetry was looked for, except any that an order of spins or orbitals brings, so the crystal may be unstable against one.", "Another state ties with parallel spins, which are shown by convention.", "Its volume ends 5% smaller than in the measured structure from which it began. The calculation leaves out thermal and zero-point expansion.", "Through its 6 O, V shares an edge with 1 V. That count leaves out C.", "The strongest bonds, judged by their lengths, form separate V₂H₁₀C₈O₁₄ and H₂O groups, and the shortest contact between those is H–O at 1.60 Å. Between atoms other than H it is O–O at 2.59 Å.", "The relaxed crystal is itself among the listed phases, one from the Materials Project, and the Materials Project or the COD lists a sample in its space group.", "The magnetic order is undecided, since the lowest states are too close to rank with confidence.", "The gap depends on the order: in r²SCAN+U+rVV10 and on the same k-points, another state, with opposed spins and no net moment, has a gap that is 0.06 eV wider.", "Occupations of the d shells' natural orbitals, out of 1 for each spin, with U = 1 eV on V: V, majority 0.99, 0.98, 0.25, 0.22, 0.14 and minority 0.21, 0.20, 0.10, 0.05 × 2.", "The electrons with a U may settle in several states, and this is the lowest that a search found in this cell.", "The band gap is direct, at a point near k = (0.35, −0.52, 0.37). Both edges of the gap belong to the majority spin. The valence bands are as high at a point near k = (0.23, −0.36, 0.29), to within 0.01 eV. The conduction bands are as low at the zone-boundary point k = (0.5, −0.5, 0.5), to within 0.01 eV. Here k is in the reciprocal axes of the conventional cell."]}, "run_times": {"relaxation_and_ground_state": ["The learned potential PET-OMat, first guess at the structure, which DFT may not use (40 atoms): 21 s on 4 vCPUs (AMD EPYC).", "r²SCAN+U+rVV10 single point, 30 runs: from 6 s (40 atoms, 18 k-points, spin-polarised, light settings) to 68 s (160 atoms, 10 k-points, spin-polarised, light settings) on 16 vCPUs, summing to 11 min.", "r²SCAN+U+rVV10 search for the lowest filling of the orbitals, 3 runs (40 atoms, 8 k-points, spin-polarised, light settings): 10 to 60 s each on 16 vCPUs, summing to 1.8 min.", "r²SCAN+U+rVV10 relaxation, 5 runs (spin-polarised): from 24 s (40 atoms, 36 k-points, 2 steps) to 2.4 min (40 atoms, 100 k-points, 2 steps) on 16 vCPUs, summing to 5.5 min.", "r²SCAN+U+rVV10 single point with band energies, 2 runs (40 atoms, 100 k-points, spin-polarised): 69 s (bands at 68 k-points) and 83 s (bands at 117 k-points) on 16 vCPUs (Intel Xeon).", "Together these used 5.5 vCPU-hours."]}}